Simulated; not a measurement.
{"formula": "Cr2Zn2Al7", "space_group": "C2/m", "property": "orbital make-up of the electronic states", "method": {"name": "r²SCAN, with Löwdin's projections of the states", "program": "our DFT code", "known_error": "In our tests on 61 crystals, our DFT code and VASP agreed within 0.05 eV on a centre and 1 point on a share nine times in ten, but another choice of orbitals often changes a share by 10 to 60% of itself, and typically moves a centre by 0.1 eV, or by 0.3 for an early metal's d and 0.7 for a metal's p."}, "notes": ["Our DFT code projects the states on free atoms' orbitals, made orthogonal by Löwdin's method, and our own script averages over energy, so counts and shares are approximate.", "A shell's centre is the mean energy of the middle 80% of its filled states, over all its element's atoms, and its marks are the means around their 10% and 90% points. Its count includes its share of the bonds, so a formally empty shell has one too.", "In our tests against measurement (in arXiv:1505.05245 and arXiv:2007.11150), r²SCAN put the d states of Zn and Cd 1.6 to 3.2 eV too high.", "Energies are from the Fermi level, and states are counted down to −17 eV. A shell may have gaps between its marks, so its centre is a mean and needn't be a level. Weight in a distant band can pull a mark far out, and the centre too.", "Densities of states are of both spins, and are converged to about 5%, except beside narrow peaks and in dips. Those at the Fermi level are averaged over about 0.1 eV, so beside a steep edge they take in its tail.", "The rest of the states lies in shells that aren't named, such as most elements' outer s, or in no orbital, as between the atoms. Most metals' empty p shells aren't projected on, so their neighbours' counts and shares take in part of that weight.", "The remaining notes are on the crystal's structure and ground state.", "r²SCAN puts the magnetic metals Cr, Fe and Co too low in energy beside many of their compounds, so one that has been made can seem unstable, most of all where that element is among its competing phases.", "r²SCAN can give a metal moments that are too large, or that the real one lacks, and can choose the wrong order."], "structure": {"cell": {"a": 6.572, "b": 8.056, "c": 6.532, "beta": 107.51}, "sites": [["Cr", "4i", 0.3924, 0, 0.6732], ["Zn", "4g", 0, 0.284, 0], ["Al", "2c", 0, 0, 0.5], ["Al", "4i", 0.1947, 0, 0.9608], ["Al", "8j", 0.2011, 0.3037, 0.6685]], "relaxed_in": "r²SCAN", "starting_structure": "a calculated one from the Alexandria database"}, "values": {"filled_shells": {"Cr 3d": {"electrons_per_atom": 5.5, "centre_eV": -1.97, "lower_mark_eV": -4.2, "upper_mark_eV": -0.6}, "Zn 3d": {"electrons_per_atom": 9.9, "centre_eV": -8.12, "lower_mark_eV": -8.4, "upper_mark_eV": -7.7}, "Al 3p": {"electrons_per_atom": 2.3, "centre_eV": -4.18, "lower_mark_eV": -8.5, "upper_mark_eV": -1.1}}, "states_at_the_fermi_level_per_eV_per_atom": 0.36, "mean_states_per_eV_per_atom_in_ranges_from_the_fermi_level": {"−1.5 to 0 eV": 0.44, "−0.3 to 0 eV": 0.32, "0 to 0.3 eV": 0.32, "0 to 1.5 eV": 0.41}, "shares_at_the_fermi_level_percent": {"Cr 3d": 48, "Al 3p": 34, "Zn 3d": 1, "the rest": 17}, "states_at_the_fermi_level_per_eV_per_atom_of_its_element": {"Cr 3d": 0.96, "Zn 3d": 0.016, "Al 3p": 0.2}}, "ground_state": {"method": "r²SCAN", "program": "our DFT code", "energy_above_hull_meV_per_atom": 66, "magnetic_order": "antiferromagnetic"}, "notes_on_the_results": {"notes": ["Within 1.5 eV of the Fermi level the density of states, per eV and atom and averaged over about 0.1 eV, is highest (0.68) at −1.45 eV. Within 1.5 eV of the Fermi level it is lowest (0.29) at −0.30 eV."]}, "run_times": {"this_property": ["Our DFT code, r²SCAN single point with density of states (22 atoms, 180 k-points, 968-point k-mesh for the density of states, spin-polarised): 1.8 min on 16 vCPUs (Intel Xeon)."]}}